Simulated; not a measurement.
{"formula": "Tl2Sn2Se3", "space_group": "C2/m", "property": "plasma frequency and Fermi velocity", "method": {"name": "r²SCAN+rVV10", "program": "The DFT code and BoltzTraP2 26.3.1", "known_error": "In our tests on 28 metals, its plasma frequencies missed the measured ones by 13% in the median and were mostly too high, most of all in the magnets Fe and FeSn, at 1.7 and 2.6 times the measured."}, "caution": "Some of these results are doubtful; see the notes after them.", "values": {"plasma_frequency_eV": null, "rms_fermi_velocity_1e5_m_per_s": null, "resistivity_times_mean_free_path_1e-16_ohm_m2": null}, "structure": {"cell": {"a": 14.085, "b": 4.236, "c": 6.827, "beta": 94.75}, "sites": [["Tl", "4i", 0.109, 0, 0.4093], ["Sn", "4i", 0.3708, 0, 0.1339], ["Se", "2a", 0, 0, 0], ["Se", "4i", 0.2729, 0, 0.7781]], "relaxed_in": "r²SCAN+rVV10", "starting_structure": "a calculated one from the Alexandria database"}, "ground_state": {"method": "r²SCAN+rVV10", "program": "dft", "energy_above_hull_meV_per_atom": 16, "magnetic_order": "none"}, "notes_on_the_results": {"notes": ["BoltzTraP2 interpolated the bands from 2129 irreducible k-points. The sums over the Fermi surface are at 300 K, without spin–orbit coupling. The plasma frequency is Drude's, unscreened. All electrons are taken to have one mean free path λ, which isn't calculated. Correlations that make electrons heavier are left out. The figures below failed a check, so they are only a guide, and aren't given as values.", "The plasma frequency is 0.18 eV at 6° from [10−1], 0.17 along b and 0.13 at 31° from the normal to the ab plane, with a root mean square of 0.16. The root-mean-square velocity is 3.27 × 10⁵ m/s. On their own k-mesh, these sums have 0.003 states per eV and atom at the Fermi level.", "The resistivity times λ is 5700 × 10⁻¹⁶ Ω m² at 6° from [10−1], 6400 along b and 9400 at 31° from the normal to the ab plane, with a harmonic mean of 6900. A product of over 999 isn't given as a value, since it is only rough, and the k-mesh's noise can make it far too low.", "With under 0.02 states per eV and atom at the Fermi level the sums are unsure, since the k-meshes may miss or misjudge such small pockets of carriers. The valence and conduction bands overlap by next to nothing, if at all, so the number of carriers depends strongly on the temperature.", "A plasma frequency under 0.2 eV may be mostly the k-mesh's noise.", "The remaining notes are on the crystal's structure and ground state.", "The ground state's bands, in r²SCAN+rVV10, touch or overlap only slightly, and that functional can close a real gap."]}, "run_times": {"this_property": ["r²SCAN+rVV10 single point with band energies, 7 runs (7 atoms, 128 k-points): from 11 s (bands at 282 k-points) to 60 s (bands at 2,129 k-points) on 16 vCPUs (Intel Xeon), summing to 2.6 min.", "BoltzTraP2, band interpolation and Boltzmann transport, 4 runs (7 atoms, 2 bands): from 2 s (112 irreducible k-points) to 18 s (2,129 irreducible k-points) on 4 vCPUs (AMD EPYC), summing to 25 s.", "Together these used 43 vCPU-minutes."]}}